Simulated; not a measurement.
{"formula": "BPO4", "space_group": "I-4", "property": "relaxed structure and ground state", "method": {"name": "RPBE", "program": "dft", "in_general": "The crystal is relaxed with density functional theory in a plane-wave PAW code, using RPBE, a GGA functional, with spin. DFT starts from a learned potential's guess (PET-MAD or PET-OMat) where that lies near the starting structure, and from the starting structure too where the guess goes far. A few collinear magnetic orders are tried wherever a moment survives, and the relaxation keeps the starting symmetry unless such an order lowers it. All this is at 0 K, for perfectly ordered crystals, without zero-point energy, spin–orbit coupling, a Hubbard U or long-range dispersion forces."}, "values": {"volume_Å3_per_atom": 11.37, "density_g_per_cm3": 2.57, "formation_energy_eV_per_atom": -2.123, "band_gap_eV": 7.28, "least_direct_gap_eV": 7.36, "magnetic_order": "none"}, "structure": {"cell": {"a": 4.495, "c": 6.753}, "sites": [["B", "2a", 0, 0, 0], ["P", "2c", 0, 0.5, 0.25], ["O", "8g", 0.1274, 0.2417, 0.1231]], "relaxed_in": "RPBE", "starting_structure": "a measured one from the Crystallography Open Database", "before_relaxation": {"space_group": "I-4", "cell": {"a": 4.332, "c": 6.64}, "sites": [["B", "2a", 0, 0, 0], ["P", "2c", 0, 0.5, 0.25], ["O", "8g", 0.138, 0.24, 0.119]]}}, "measured": ["Measured at an unlisted temperature: a = 4.332 Å and c = 6.640 Å (Zeitschrift für Physikalische Chemie, Abteilung B: Chemie der Elementarprozesse, Aufbau der Materie 24, 215, 1934; COD 1010299). Cells that old were often given in kX units, and so may be 0.2% too short. The relaxed volume is 9.5% larger. In the measured cell, the relaxed fractional coordinates put every atom within 0.06 Å of its measured place."], "notes_on_the_results": {"notes": ["Relaxed BPO₄: space group I-4, 6 atoms in the primitive cell, 11.37 Å³ per atom, 2.57 g/cm³", "Neighbours: B has 4 O at 1.48 Å. P has 4 O at 1.55 Å. O has 1 B at 1.48 Å and 1 P at 1.55 Å (B–O–P 136°).", "Formation energy: −2.123 eV per atom, from α-rhombohedral B (space group R-3m), black P (space group Cmce; measured enthalpies usually start from red P or else from white P, which lies higher) and O₂ molecules.", "Magnetism: no moments survive from a start with parallel spins.", "Band gap (RPBE): 7.28 eV, indirect, from the zone-boundary point k = (0, 0, 1) to Γ. The least direct gap is 7.36 eV, at Γ. Here k is in the reciprocal axes of the conventional cell."]}, "run_times": {"this_calculation": ["RPBE single point, 2 runs (6 atoms): 4 s (576 k-points) and 5 s (144 k-points, spin-polarised) on 4 vCPUs (AMD EPYC).", "RPBE relaxation (6 atoms, 144 k-points, 8 steps): 11 s on 4 vCPUs (AMD EPYC).", "RPBE single point with band energies, 3 runs (6 atoms, 5×5×5 k-mesh): from 2 s (bands at 15 k-points) to 4 s (bands at 128 k-points) on 4 vCPUs (AMD EPYC), summing to 9 s.", "Together these used 1.9 vCPU-minutes."]}}